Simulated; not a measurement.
{"formula": "Na2BO2(OH)", "space_group": "Pnma", "property": "lattice thermal conductivity", "of": {"temperature_K": 300}, "method": {"name": "the phonons' Boltzmann equation with three-phonon, four-phonon and isotope scattering, and wave-like tunnelling between branches, on forces from r²SCAN", "program": "The DFT code, and phono3py 4.13, with our own scripts for the force constants, the four-phonon rates and the isotopes' scattering", "known_error": "In our test of r²SCAN near 300 K on 7 crystals with such strongly damped phonons, it was typically a factor of 1.4 from the measured value, and mostly too low. None of those was a metal or a magnet, or held hydrogen. Our first tests had four-phonon rates from the quartic constants alone. With this record's method, on r²SCAN's or r²SCAN+rVV10's forces from the DFT code, 68 crystals' conductivities near 300 K lay a median of 12% above their measured values, and missed them by a factor of 1.3 on average. Most of those have no molecular ion."}, "notes": ["The conductivity is a mean over directions, for the perfect lattice as it is at 0 K, whether or not that survives to this temperature.", "The force constants were fitted to the forces in 50 randomly displaced supercells, with Born charges found by perturbation theory with r²SCAN.", "The strongest bonds set the cubic forces' share, which says little of a loosely held atom.", "The carriers' medians are weighted by the heat that each mode carries, and that of the free path needn't be the product of the other two. These medians follow whichever modes still carry the heat, so more scattering can raise them.", "The carriers' speed along a direction is only its part that way, and the figures that name no direction are of the mean.", "Branches are counted from the lowest at each wavevector.", "The phonons' mesh has 165 wavevectors, and a listed mode's share of the heat is that of all its equivalent wavevectors together. The modes nearest Γ also stand for the longer waves that the mesh misses, so their shares, and those of the lowest frequencies, depend on the mesh.", "Tunnelling between branches is in the conductivity, and is left out of the shares of the heat and of the medians.", "Hydrogen's zero-point motion is large, and its effect on the force constants is left out. In our test, r²SCAN gave LiH 1.5 times its measured conductivity, and NaH 3 times a pressed pellet's.", "An element's sites are numbered in the order in which the structure lists them.", "Wavevectors q are in the reciprocal axes of the conventional cell.", "The remaining notes are on the crystal's structure and ground state.", "The gap in r²SCAN is typically 20 to 30% too narrow, by our tests."], "caution": "Some of these results are doubtful; see the notes after them.", "structure": {"cell": {"a": 8.583, "b": 3.459, "c": 9.826}, "sites": [["Na", "4c", 0.0704, 0.25, 0.1038], ["Na", "4c", 0.1732, 0.25, 0.4457], ["H", "4c", 0.4018, 0.25, 0.7713], ["B", "4c", 0.1366, 0.25, 0.7403], ["O", "4c", 0.1286, 0.25, 0.8782], ["O", "4c", 0.2698, 0.25, 0.6664], ["O", "4c", 0.4943, 0.25, 0.8373]], "relaxed_in": "r²SCAN", "starting_structure": "a measured one from the Crystallography Open Database"}, "values": {"conductivity_W_per_m_K": 2.7, "conductivity_by_axis_W_per_m_K": {"a": 3.0, "b": 3.6, "c": 1.5}, "isotopically_pure_conductivity_W_per_m_K": 2.7, "conductivity_in_100_nm_grains_W_per_m_K": 2.5, "conductivity_by_axis_within_one_100_nm_grain_W_per_m_K": {"a": 2.8, "b": 3.3, "c": 1.5}, "frequency_below_which_heat_is_carried_in_100_nm_grains_cm-1": {"50%": 95, "90%": 239}, "percent_of_heat_by_the_lowest_three_branches_in_100_nm_grains": 41, "lattice_thermal_diffusivity_mm2_per_s": 1.1, "isochoric_heat_capacity_MJ_per_m3_K": 2.48, "heat_carriers": {"median_free_path_nm": 4.1, "median_speed_km_per_s": 2.9, "median_lifetime_ps": 1.4, "percent_of_heat_capacity_that_carries_half_the_heat": 2.9}, "heat_carriers_along_the_best_direction": {"median_speed_km_per_s": 2.4, "median_lifetime_ps": 1.2, "percent_of_heat_capacity_that_carries_half_the_heat": 2.0}, "heat_carriers_along_the_worst_direction": {"median_speed_km_per_s": 2.5, "median_lifetime_ps": 1.5, "percent_of_heat_capacity_that_carries_half_the_heat": 0.75}, "frequency_below_which_heat_is_carried_cm-1": {"50%": 90, "90%": 230}, "percent_of_heat_by_frequency_cm-1": {"0 to 50": 20, "50 to 100": 38, "100 to 150": 15, "150 to 200": 14, "200 to 250": 5, "250 to 300": 3, "300 to 350": 3, "over 350": 3}, "percent_of_heat_by_branch": {"1": 18, "2": 14, "3": 11, "4": 8, "5": 5, "6": 3, "7 to 84": 41}, "modes_that_carry_the_most_heat": [{"branch": 1, "at": "q = (1/5, 1/11, 1/3)", "equivalent_wavevectors": 8, "frequency_cm-1": 50, "speed_km_per_s": 4.4, "lifetime_ps": 3.0, "percent_of_heat": 3.1}, {"branch": 2, "at": "q = (1/5, 1/11, 0)", "equivalent_wavevectors": 4, "frequency_cm-1": 46, "speed_km_per_s": 3.8, "lifetime_ps": 7.1, "percent_of_heat": 2.7}, {"branch": 4, "at": "q = (1/5, 0, 0)", "equivalent_wavevectors": 2, "frequency_cm-1": 59, "speed_km_per_s": 6.9, "lifetime_ps": 4.0, "percent_of_heat": 2.4}, {"branch": 3, "at": "q = (0, 1/11, 0)", "equivalent_wavevectors": 2, "frequency_cm-1": 48, "speed_km_per_s": 5.3, "lifetime_ps": 5.5, "percent_of_heat": 2.3}, {"branch": 2, "at": "q = (0, 1/11, 1/3)", "equivalent_wavevectors": 4, "frequency_cm-1": 46, "speed_km_per_s": 4.4, "lifetime_ps": 3.5, "percent_of_heat": 2.1}, {"branch": 2, "at": "q = (1/5, 1/11, 1/3)", "equivalent_wavevectors": 8, "frequency_cm-1": 56, "speed_km_per_s": 4.6, "lifetime_ps": 2.0, "percent_of_heat": 1.7}, {"branch": 1, "at": "q = (1/5, 1/11, 0)", "equivalent_wavevectors": 4, "frequency_cm-1": 29, "speed_km_per_s": 3.2, "lifetime_ps": 6.2, "percent_of_heat": 1.7}, {"branch": 3, "at": "q = (1/5, 0, 1/3)", "equivalent_wavevectors": 4, "frequency_cm-1": 60, "speed_km_per_s": 4.3, "lifetime_ps": 2.5, "percent_of_heat": 1.6}], "heat_capacity_weighted_anharmonic_linewidth_percent_of_frequency": 4.3, "cubic_forces_at_classical_thermal_displacements_percent_of_harmonic": 15, "four_phonon_percent_of_heat_carrying_phonons_scattering": 13, "tunnelling_percent_of_conductivity": 28}, "ground_state": {"method": "r²SCAN", "program": "dft", "energy_above_hull_meV_per_atom": 0, "magnetic_order": "none"}, "notes_on_the_results": {"notes": ["The isotopes' scattering is by Tamura's formula, with each atom's density of modes from our own sum over 11,904 wavevectors, in place of phono3py's widths.", "The four-phonon rates are our own sum of the golden rule. Beside the quartic constants, their amplitude has the cubic ones in second order, which cancel much of the quartic term where stiff bonds swing.", "Resonances, which the three-phonon rates already count, are subtracted from the four-phonon ones, and a rate that then falls below zero is set to zero.", "The conductivity along c may not be converged, since the mesh of phonons has no more wavevectors along c than the coarser one that checks it.", "The value along a is rough, since in the relaxation-time approximation it changes by 23% between a coarser mesh of phonons and this one.", "The conductivity would be 14% higher without four-phonon scattering, and 4% lower in the relaxation-time approximation.", "Our own correction for the longest sound waves, which phono3py's mesh samples poorly, gives 7% of the conductivity.", "The grains' walls are taken to scatter every phonon. The conductivity in grains includes 0.75 W/(m K) of tunnelling, which was calculated again with the walls' scattering added to the modes' widths. The values by axis within one grain include tunnelling.", "Tunnelling isn't calculated again for the mean values without four-phonon scattering and with one isotope of each element, but is held at 0.75 W/(m K).", "By the fitted force constants, the lowest optical mode at Γ is 27 cm⁻¹, moving the atoms mostly along b, with 61% of its kinetic energy on O (23% on O2 and 22% on O1) and 38% on Na (21% on Na1 and 18% on Na2); and the lowest mode of the waves that double the cell, at q = (0, 0, 1/2), is 14 cm⁻¹, moving the atoms mostly along b, with 52% of its kinetic energy on O (18% on O2 and 18% on O1) and 42% on Na (21% on Na1 and 21% on Na2). Under 40 cm⁻¹ the fit can be off by tens of cm⁻¹, and can hide a weak instability. A mode can be low because its atoms are heavy, so these shares needn't show which atom is held most loosely.", "At 300 K its phonons are strongly damped. Heat then also shifts their frequencies, which is left out, and can change the value by a third or more.", "In its harmonic spectrum, by frozen waves, a mode at Γ or on the zone's boundary is too soft, beside the calculation's noise, to be sure of its frequency or that it's real."]}, "run_times": {"this_property": ["Drawing of randomly displaced supercells: 3 s on 4 vCPUs (AMD EPYC).", "r²SCAN single point, 54 runs: from 7 s (140 atoms, 2 k-points) to 21 s (140 atoms, 2×2×2 k-mesh) on 16 vCPUs (AMD EPYC), summing to 9.4 min.", "r²SCAN DFPT permittivity and Born charges with their ground state (28 atoms, 32 k-points, further k-points of its own for the field's response): 15 s on 16 vCPUs (AMD EPYC).", "phono3py and our own script, phonon Boltzmann transport with three-phonon scattering and randomly sampled four-phonon processes, after a fit of force constants to given forces (28 atoms, 165 three-phonon q-points): 24 min on 16 vCPUs (AMD EPYC).", "Together these used 8.9 vCPU-hours."]}}